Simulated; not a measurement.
{"series": "Core levels after adsorption of aromatic rings on bare TiN(100)", "what_changes": "the ring", "about": "These values are gathered from the members' own records, and the series may have further members that aren't given here. A pair of members is compared in the methods that have both. The methods disagree on it if two put it in opposite orders, each by more than any stated margin, and it's otherwise too close to tell if one is within that margin. Signs are counted likewise. A percentage is null where the mean size is within the margin. Agreement between methods doesn't show that they're right.", "quantities": [{"quantity": "N 1s binding energy from the Fermi level, in eV", "methods_and_checks": ["Plane-wave PAW DFT in VASP 6.6.1, as the difference of total energies with and without a core hole, corrected on a surface for the hole's periodic images. Each functional takes the same structure, which r²SCAN+rVV10 in our DFT code relaxed, mostly from a learned potential's proposal. Each element's binding energies are tied to one measured line, so the functionals' agreement on their size shows little, and it's their changes between members that test them. The runs have a frozen core, and on our test molecules r²SCAN's 2p shifts of Al, Si, P and S were on average 6 to 7% larger than all-electron PySCF's, by up to 0.6 eV, and some metals' were off by as large a share or more. A small shift whose initial- and final-state parts nearly cancel can be off by a larger one. A member with unlike atoms of an element gives the sort that its note names. Unless the quantity names an element, that atom can be of another element from one member to the next, as the one that binds comes first. Outside metals each face has its own zero, its vacuum level, so a change of binding energy between faces includes that of their potentials, and spectra wouldn't show it as it stands. Members can differ in their site and coverage, and their own records have the known errors."], "members": [{"member": "pyridine", "note": "1s of N in pyridine, bonded to 2 C, and to Ti of the surface; its sort is unchecked against measurements", "r²SCAN": 397.9, "RPBE": 397.84, "PBEsol": 397.94}, {"member": "imidazole", "note": "1s of N in imidazole, bonded to 2 C, and to Ti of the surface; its own record has a doubt; its sort is unchecked against measurements. With a hole in every cell the work function is under 2 eV, so the species probably draws too many electrons.", "r²SCAN": 399.95, "RPBE": 399.83, "PBEsol": 399.99}, {"member": "triazole", "note": "1s of N in triazole, bonded to C and N, and to Ti of the surface; its sort is unchecked against measurements", "r²SCAN": 400.44, "RPBE": 400.3, "PBEsol": 400.48}, {"member": "benzotriazole", "note": "1s of N in benzotriazole, bonded to 2 N, and to Ti of the surface; its sort is unchecked against measurements", "r²SCAN": 399.67, "RPBE": 399.65, "PBEsol": 399.89}], "agreement": {"margin": 0.1, "all methods": {"on_each_member's_sign": {"agree": 4, "disagree": 0}, "on_each_pair's_order": {"agree": 5, "disagree": 0, "too_close_to_tell": 1}}, "RPBE against r²SCAN": {"on_each_member's_sign": {"agree": 4, "disagree": 0}, "on_each_pair's_order": {"agree": 6, "disagree": 0}, "mean_difference": -0.085, "mean_absolute_difference_as_percent_of_the_mean_size": 0.0, "mean_absolute_difference_in_changes_between_members_as_percent_of_their_mean_size": 5.3}, "PBEsol against r²SCAN": {"on_each_member's_sign": {"agree": 4, "disagree": 0}, "on_each_pair's_order": {"agree": 5, "disagree": 0, "too_close_to_tell": 1}, "mean_difference": 0.085, "mean_absolute_difference_as_percent_of_the_mean_size": 0.0, "mean_absolute_difference_in_changes_between_members_as_percent_of_their_mean_size": 6.8}}}, {"quantity": "shift of the named atom's line from the free molecule's, in eV", "methods_and_checks": ["Plane-wave PAW DFT in VASP 6.6.1, as the difference of total energies with and without a core hole, corrected on a surface for the hole's periodic images. Each functional takes the same structure, which r²SCAN+rVV10 in our DFT code relaxed, mostly from a learned potential's proposal. Each element's binding energies are tied to one measured line, so the functionals' agreement on their size shows little, and it's their changes between members that test them. The runs have a frozen core, and on our test molecules r²SCAN's 2p shifts of Al, Si, P and S were on average 6 to 7% larger than all-electron PySCF's, by up to 0.6 eV, and some metals' were off by as large a share or more. A small shift whose initial- and final-state parts nearly cancel can be off by a larger one. A member with unlike atoms of an element gives the sort that its note names. Unless the quantity names an element, that atom can be of another element from one member to the next, as the one that binds comes first. Outside metals each face has its own zero, its vacuum level, so a change of binding energy between faces includes that of their potentials, and spectra wouldn't show it as it stands. Members can differ in their site and coverage, and their own records have the known errors."], "members": [{"member": "pyridine", "note": "1s of N in pyridine, bonded to 2 C, and to Ti of the surface; counted from free pyridine's N bonded to 2 C; its sort is unchecked against measurements", "r²SCAN": -3.97, "RPBE": -4.02, "PBEsol": -3.83}, {"member": "thiophene", "note": "2p3/2 of S in thiophene, bonded to 2 C, and to Ti of the surface; counted from free thiophene's S bonded to 2 C; its sort is unchecked against measurements", "r²SCAN": -4.02, "RPBE": -4.06, "PBEsol": -3.88}, {"member": "imidazole", "note": "1s of N in imidazole, bonded to 2 C, and to Ti of the surface; counted from free imidazole's N bonded to 2 C; its own record has a doubt; its sort is unchecked against measurements. With a hole in every cell the work function is under 2 eV, so the species probably draws too many electrons.", "r²SCAN": -1.67, "RPBE": -1.8, "PBEsol": -1.55}, {"member": "triazole", "note": "1s of N in triazole, bonded to C and N, and to Ti of the surface; counted from free triazole's N bonded to C and N; its sort is unchecked against measurements", "r²SCAN": -2.65, "RPBE": -2.78, "PBEsol": -2.52}, {"member": "benzotriazole", "note": "1s of N in benzotriazole, bonded to 2 N, and to Ti of the surface; counted from free benzotriazole's N bonded to 2 N; its sort is unchecked against measurements", "r²SCAN": -3.78, "RPBE": -3.72, "PBEsol": -3.43}], "agreement": {"margin": 0.1, "all methods": {"on_each_member's_sign": {"agree": 5, "disagree": 0}, "on_each_pair's_order": {"agree": 9, "disagree": 0, "too_close_to_tell": 1}}, "RPBE against r²SCAN": {"on_each_member's_sign": {"agree": 5, "disagree": 0}, "on_each_pair's_order": {"agree": 9, "disagree": 0, "too_close_to_tell": 1}, "mean_difference": -0.058, "mean_absolute_difference_as_percent_of_the_mean_size": 2.5, "mean_absolute_difference_in_changes_between_members_as_percent_of_their_mean_size": 7.8}, "PBEsol against r²SCAN": {"on_each_member's_sign": {"agree": 5, "disagree": 0}, "on_each_pair's_order": {"agree": 9, "disagree": 0, "too_close_to_tell": 1}, "mean_difference": 0.176, "mean_absolute_difference_as_percent_of_the_mean_size": 5.5, "mean_absolute_difference_in_changes_between_members_as_percent_of_their_mean_size": 7.8}}}, {"quantity": "C 1s binding energy from the Fermi level, in eV", "methods_and_checks": ["Plane-wave PAW DFT in VASP 6.6.1, as the difference of total energies with and without a core hole, corrected on a surface for the hole's periodic images. Each functional takes the same structure, which r²SCAN+rVV10 in our DFT code relaxed, mostly from a learned potential's proposal. Each element's binding energies are tied to one measured line, so the functionals' agreement on their size shows little, and it's their changes between members that test them. The runs have a frozen core, and on our test molecules r²SCAN's 2p shifts of Al, Si, P and S were on average 6 to 7% larger than all-electron PySCF's, by up to 0.6 eV, and some metals' were off by as large a share or more. A small shift whose initial- and final-state parts nearly cancel can be off by a larger one. A member with unlike atoms of an element gives the sort that its note names. Unless the quantity names an element, that atom can be of another element from one member to the next, as the one that binds comes first. Outside metals each face has its own zero, its vacuum level, so a change of binding energy between faces includes that of their potentials, and spectra wouldn't show it as it stands. Members can differ in their site and coverage, and their own records have the known errors."], "members": [{"member": "pyridine", "note": "1s of C in pyridine, bonded to H and 2 C, and to Ti of the surface; the mean of 1 at 283.89 and 2 at 284.47 in r²SCAN; its sort is unchecked against measurements", "r²SCAN": 284.27, "RPBE": 284.21, "PBEsol": 284.28}, {"member": "thiophene", "note": "1s of C in thiophene, bonded to H, C and S, and to Ti of the surface; its sort is unchecked against measurements", "r²SCAN": 284.25, "RPBE": 284.2, "PBEsol": 284.29}, {"member": "imidazole", "note": "1s of C in imidazole, bonded to H and 2 N; its own record has a doubt; its sort is unchecked against measurements. With a hole in every cell the work function is under 2 eV, so the species probably draws too many electrons.", "r²SCAN": 286.74, "RPBE": 286.59, "PBEsol": 286.71}, {"member": "triazole", "note": "1s of C in triazole, bonded to H and 2 N; the mean of 1 at 286.52 and 1 at 286.74 in r²SCAN; its own record has a doubt; its sort is unchecked against measurements", "r²SCAN": 286.63, "RPBE": 286.49, "PBEsol": 286.59}, {"member": "benzotriazole", "note": "1s of C in benzotriazole, bonded to N and 2 C; the mean of 1 at 286.06 and 1 at 286.50 in r²SCAN; its own record has a doubt; its sort is unchecked against measurements. With a hole in every cell the work function is under 2 eV, so the species probably draws too many electrons.", "r²SCAN": 286.28, "RPBE": 286.16, "PBEsol": 286.3}], "agreement": {"margin": 0.1, "all methods": {"on_each_member's_sign": {"agree": 5, "disagree": 0}, "on_each_pair's_order": {"agree": 8, "disagree": 0, "too_close_to_tell": 2}}, "RPBE against r²SCAN": {"on_each_member's_sign": {"agree": 5, "disagree": 0}, "on_each_pair's_order": {"agree": 8, "disagree": 0, "too_close_to_tell": 2}, "mean_difference": -0.104, "mean_absolute_difference_as_percent_of_the_mean_size": 0.0, "mean_absolute_difference_in_changes_between_members_as_percent_of_their_mean_size": 3.8}, "PBEsol against r²SCAN": {"on_each_member's_sign": {"agree": 5, "disagree": 0}, "on_each_pair's_order": {"agree": 9, "disagree": 0, "too_close_to_tell": 1}, "mean_difference": 0.0, "mean_absolute_difference_as_percent_of_the_mean_size": 0.0, "mean_absolute_difference_in_changes_between_members_as_percent_of_their_mean_size": 2.9}}}, {"quantity": "shift from the substrate's own line, of a surface atom that the species has changed, in eV", "methods_and_checks": ["Plane-wave PAW DFT in VASP 6.6.1, as the difference of total energies with and without a core hole, corrected on a surface for the hole's periodic images. Each functional takes the same structure, which r²SCAN+rVV10 in our DFT code relaxed, mostly from a learned potential's proposal. Each element's binding energies are tied to one measured line, so the functionals' agreement on their size shows little, and it's their changes between members that test them. The runs have a frozen core, and on our test molecules r²SCAN's 2p shifts of Al, Si, P and S were on average 6 to 7% larger than all-electron PySCF's, by up to 0.6 eV, and some metals' were off by as large a share or more. A small shift whose initial- and final-state parts nearly cancel can be off by a larger one. A member with unlike atoms of an element gives the sort that its note names. Unless the quantity names an element, that atom can be of another element from one member to the next, as the one that binds comes first. Outside metals each face has its own zero, its vacuum level, so a change of binding energy between faces includes that of their potentials, and spectra wouldn't show it as it stands. Members can differ in their site and coverage, and their own records have the known errors."], "members": [{"member": "pyridine", "note": "2p3/2 of surface Ti bonded to 5 N, and to N of the species; its sort is unchecked against measurements", "r²SCAN": 0.4, "RPBE": 0.32, "PBEsol": 0.29}, {"member": "thiophene", "note": "2p3/2 of surface Ti bonded to 5 N, and to C of the species; its sort is unchecked against measurements", "r²SCAN": 0.29, "RPBE": 0.2, "PBEsol": 0.17}, {"member": "imidazole", "note": "2p3/2 of surface Ti bonded to 5 N, and to N of the species; its own record has a doubt; its sort is unchecked against measurements. With a hole in every cell the work function is under 2 eV, so the species probably draws too many electrons.", "r²SCAN": 0.16, "RPBE": 0.12, "PBEsol": 0.12}, {"member": "triazole", "note": "2p3/2 of surface Ti bonded to 5 N, and to N of the species; its sort is unchecked against measurements", "r²SCAN": 0.12, "RPBE": 0.08, "PBEsol": 0.08}, {"member": "benzotriazole", "note": "2p3/2 of surface Ti bonded to 5 N, and to N of the species; its sort is unchecked against measurements", "r²SCAN": 0.12, "RPBE": 0.09, "PBEsol": 0.08}], "agreement": {"margin": 0.1, "all methods": {"on_each_member's_sign": {"agree": 3, "disagree": 0, "too_close_to_tell": 2}, "on_each_pair's_order": {"agree": 4, "disagree": 0, "too_close_to_tell": 6}}, "RPBE against r²SCAN": {"on_each_member's_sign": {"agree": 3, "disagree": 0, "too_close_to_tell": 2}, "on_each_pair's_order": {"agree": 6, "disagree": 0, "too_close_to_tell": 4}, "mean_difference": -0.056, "mean_absolute_difference_as_percent_of_the_mean_size": 25.7, "mean_absolute_difference_in_changes_between_members_as_percent_of_their_mean_size": 21.9}, "PBEsol against r²SCAN": {"on_each_member's_sign": {"agree": 3, "disagree": 0, "too_close_to_tell": 2}, "on_each_pair's_order": {"agree": 4, "disagree": 0, "too_close_to_tell": 6}, "mean_difference": -0.07, "mean_absolute_difference_as_percent_of_the_mean_size": 32.1, "mean_absolute_difference_in_changes_between_members_as_percent_of_their_mean_size": 31.5}}}]}